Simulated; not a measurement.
{"formula": "GaAlF4", "space_group": "C2/m", "property": "refractive index and optical absorption", "method": {"name": "r²SCAN+rVV10 by independent particles, moved to HSE06's gap, without excitons, local fields, phonons or spin–orbit coupling", "program": "dft", "known_error": "In our tests on 54 crystals with direct gaps over 1.2 eV, it missed the refractive index measured below the gap by 3% on average, while Abbe numbers were about a quarter too high, and absorption near the edge was often only half the measured."}, "notes": ["Local fields would lower the index and the absorption most for light polarised perpendicular to its layers. In our tests on four layered semiconductors, that index less the one within the layers was 0.2 to 0.6 too high, so a large birefringence may be half the real one, and a small one many times too small or of the wrong sign.", "The onsets rest on HSE06's gap, which is too narrow in such halides, and leave out excitons, which lower a real edge and so take back part of that error. In our tests on five, that gap lay from 1.5 eV under the measured edge of absorption to 0.3 above it.", "Coordinates of k are in the reciprocal axes of the conventional cell.", "The remaining notes are on the crystal's structure and ground state.", "The gap of a halide in r²SCAN+rVV10 is typically 25 to 35% too narrow, by our tests."], "caution": "The crystal's structure or ground state is in some doubt; see the notes after the results.", "values": {"refractive_index_at_long_wavelengths": 1.66, "electronic_permittivity": 2.76, "refractive_index_at_589_nm": 1.7, "refractive_index_at_589_nm_by_polarisation": {"at 12° from c": 1.65, "at 14° from a": 1.71, "along b": 1.74}, "birefringence_at_long_wavelengths": 0.07, "birefringence_at_589_nm": 0.089, "abbe_number": 24, "onset_of_direct_absorption_at_1_per_μm_eV": 4.95, "onset_above_band_gap_eV": 0.47, "onset_of_direct_absorption_at_10_per_μm_eV": 5.07, "direct_absorption_at_589_nm_per_μm": 0, "efficiency_of_an_ideal_solar_cell_0.5_μm_thick_by_direct_absorption_percent": 0.0}, "structure": {"cell": {"a": 7.101, "b": 6.999, "c": 6.988, "beta": 115.87}, "sites": [["Ga", "4i", 0.2404, 0, 0.4446], ["Al", "4e", 0.25, 0.25, 0], ["F", "4g", 0, 0.2977, 0], ["F", "4i", 0.1719, 0, 0.9305], ["F", "8j", 0.1432, 0.3085, 0.725]], "relaxed_in": "r²SCAN+rVV10", "starting_structure": "a calculated one from the Alexandria database"}, "ground_state": {"method": "r²SCAN+rVV10", "program": "dft", "energy_above_hull_meV_per_atom": 136, "magnetic_order": "none"}, "notes_on_the_results": {"notes": ["Every transition is moved up by 0.70 eV, which makes the least direct gap 4.77 eV, as in HSE06. The band gap in HSE06 is 4.49 eV, and without phonons nothing is absorbed between the two.", "The transition across r²SCAN+rVV10's least direct gap, at the zone-boundary point k = (0, 0, 0.5), is forbidden or nearly so: its Kane energy 2|p|²/m is under 0.01 eV. The first transition at that point whose mean Kane energy is 1 eV or more lies 0.87 eV higher.", "Some polarisation reaches 1 per μm at 4.93 eV, and at 6.00 eV all of them do, a spread of 1.07 eV. The first polarisation lies along b and the last at 4° from c, 90° apart.", "Up to 12 eV, the mean ε₂, smoothed by 0.1 eV, has peaks of 4.4 at 5.6 eV, 3.7 at 7.4 eV and 1.4 at 10.4 eV.", "The remaining notes are on the crystal's structure and ground state.", "Another structure of this formula, one built by analogy with a form of TlAlF₄, in space group C2/c, lies 11 meV per atom below the crystal."]}, "run_times": {"this_property": ["HSE06 single point with band energies (12 atoms, 45 k-points, bands at 3 k-points): 10 s on 16 vCPUs (AMD EPYC).", "r²SCAN+rVV10 single point with independent-particle optics (12 atoms, 128 k-points, 64-point k-mesh for the optics, 79 bands, k·p interpolation between the k-points): 42 s on 4 vCPUs (AMD EPYC).", "r²SCAN+rVV10 single point with independent-particle optics (12 atoms, 128 k-points, 1 k-point for the optics, 21 empty bands): 19 s on 4 vCPUs (AMD EPYC).", "Together these used 6.7 vCPU-minutes."]}}